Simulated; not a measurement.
{"formula": "Zr3NiIr2ZnGa2", "space_group": "Amm2", "property": "Bader charges", "method": {"name": "r²SCAN, with Bader's analysis of the density", "program": "our DFT code", "known_error": "In our tests on over 100 crystals, our DFT code's and VASP's mean charges of an element differed by 0.01 e in the median, and by about 0.3 e at most, in perchlorates, where our DFT code's match a calculation with all the electrons."}, "notes": ["A Bader charge is not an oxidation state: in a salt it's usually smaller, and in an alloy it also counts how the atoms share the space.", "Our own script averages the atoms' charges, and gives any maximum of the density on a bond between two like atoms of a non-metal or metalloid to those atoms.", "Electrons between the atoms, as in an electride, count as an atom's unless the density has a maximum there.", "The values leave out spin–orbit coupling."], "values": {"mean_charges_e": {"Zr": 1.68, "Ni": -0.89, "Ir": -1.93, "Zn": -0.14, "Ga": -0.08}, "mean_basin_volumes_Å3": {"Zr": 13.3, "Ni": 15.5, "Ir": 23.7, "Zn": 14.9, "Ga": 15.7}}, "structure": {"cell": {"a": 3.355, "b": 12.391, "c": 7.18}, "sites": [["Zr", "2a", 0, 0, 0], ["Zr", "4d", 0, 0.1973, 0.3978], ["Ni", "2a", 0, 0, 0.6027], ["Ir", "4e", 0.5, 0.1683, 0.0966], ["Zn", "2b", 0.5, 0, 0.3413], ["Ga", "4e", 0.5, 0.1267, 0.7252]], "relaxed_in": "r²SCAN", "starting_structure": "a calculated one from the Open Quantum Materials Database"}, "ground_state": {"method": "r²SCAN", "program": "our DFT code", "energy_above_hull_meV_per_atom": 24, "magnetic_order": "none"}, "run_times": {"this_property": ["Our DFT code, r²SCAN single point with Bader charges (9 atoms, 600 k-points): 58 s on 4 vCPUs (AMD EPYC)."]}}